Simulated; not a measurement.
{"material": "amorphous Si₆₂Ca₂₃B₁₅ oxide", "nominal_atomic_percent": {"B": 5.57, "Ca": 8.53, "O": 62.89, "Si": 23.01}, "how_its_cells_were_made": "The learned potential PET-MAD-S 1.6 cooled 6 melts of about 100 atoms (starting temperature 4200 to 4500 K) at 110 to 120 K/ps, with its pressure corrected to DFT's, to 45% of their starting temperature, and then to 300 K in a few ps. VASP, in r²SCAN+rVV10 without spin, then relaxed each glass's atoms and volume at 0 K. Springs kept the hot anions from pairing. So fast a quench leaves more disorder than a real glass has, and the composition may really crystallise or unmix.", "cell": "Number 4 of 6. One cell's values scatter about the glass's.", "atoms_in_the_cell": {"B": 6, "Ca": 8, "O": 63, "Si": 23}, "structure": {"method": "A learned potential's quench, last relaxed in r²SCAN+rVV10 by our DFT code.", "cubic_cell_side_angstrom": 11.307, "positions_angstrom": {"B": [[6.45, 0.26, 7.17], [4.59, 6.66, 0.93], [8.09, 3.37, 6.92], [3.45, 8.52, 4.82], [10.49, 7.66, 5.11], [1.56, 1.36, 3.93]], "Ca": [[7.99, 8.04, 1.54], [2.53, 3.47, 6.26], [10.53, 9.93, 11.2], [9.32, 3.74, 9.82], [9.69, 10.81, 2.88], [5.67, 8.8, 10.42], [6.87, 4.68, 0.08], [10.39, 1.96, 6.1]], "O": [[4.99, 3.14, 5.83], [2.54, 7.66, 4.3], [0.56, 3.3, 7.06], [4.7, 8.07, 5.18], [9.13, 3.0, 7.64], [11.24, 7.63, 3.99], [9.78, 7.41, 8.4], [6.41, 0.82, 1.62], [1.78, 5.2, 3.45], [6.93, 1.2, 8.02], [2.61, 5.54, 5.92], [8.88, 8.29, 10.74], [10.29, 8.77, 1.81], [7.18, 2.78, 10.2], [3.17, 9.86, 5.0], [1.25, 2.7, 3.97], [0.3, 11.21, 1.59], [3.5, 1.08, 5.78], [9.97, 6.24, 2.11], [5.87, 6.78, 0.52], [1.16, 0.56, 5.02], [9.26, 7.07, 5.19], [7.23, 8.08, 8.72], [11.19, 9.68, 8.48], [2.33, 0.81, 2.99], [6.73, 0.13, 10.41], [6.55, 9.61, 0.92], [7.13, 8.25, 6.08], [3.93, 9.86, 9.8], [1.52, 11.11, 9.78], [6.79, 6.79, 4.08], [4.98, 1.64, 3.67], [9.35, 1.48, 4.06], [8.05, 3.17, 5.53], [2.88, 11.3, 0.59], [2.24, 9.53, 2.36], [3.98, 5.44, 1.13], [5.55, 5.73, 6.24], [1.78, 9.02, 11.19], [2.58, 3.31, 1.76], [3.66, 3.68, 10.63], [8.91, 9.65, 7.33], [1.14, 7.2, 1.67], [3.77, 7.77, 1.07], [7.17, 2.88, 3.07], [8.26, 9.01, 3.68], [4.42, 4.08, 8.12], [0.1, 3.08, 9.8], [10.98, 8.37, 6.2], [0.17, 1.02, 8.02], [1.99, 10.63, 7.17], [9.38, 4.11, 3.51], [0.06, 3.97, 1.88], [8.76, 11.07, 0.86], [8.17, 5.8, 9.86], [2.45, 2.46, 8.55], [6.09, 0.63, 5.89], [5.2, 3.15, 1.43], [8.9, 4.2, 0.84], [4.32, 5.81, 3.92], [6.98, 3.96, 7.49], [4.85, 1.72, 9.37], [6.34, 10.26, 7.56]], "Si": [[8.5, 2.84, 4.0], [1.86, 11.05, 1.84], [5.94, 2.08, 2.44], [2.68, 10.32, 10.61], [2.48, 11.09, 5.72], [11.0, 7.48, 2.39], [9.86, 4.6, 2.03], [10.23, 8.72, 7.58], [3.82, 3.87, 0.92], [5.37, 6.6, 4.87], [8.55, 7.3, 9.52], [0.91, 10.93, 8.32], [7.17, 11.05, 0.65], [4.97, 1.6, 5.27], [5.52, 4.27, 6.92], [0.76, 2.58, 8.49], [3.85, 2.96, 9.2], [7.39, 9.05, 7.42], [2.25, 8.31, 1.29], [6.47, 1.51, 9.58], [2.76, 6.04, 4.45], [1.4, 3.83, 2.72], [7.9, 7.86, 4.7]]}}, "density": {"method": "The volume that VASP's r²SCAN+rVV10 gave after the learned potential's quench.", "known_error": "It was 4% from the measured density (root mean square) in 45 oxide glasses and dense films.", "g_per_cm3": 2.34}, "thermal_conductivity": {"method": "Calculated by the harmonic theory of Allen and Feldman, in r²SCAN+rVV10 without spin, by our plane-wave PAW DFT code. That relaxed the cell's atoms again at its volume, to 0.003 eV/Å, and found its force constants by perturbation theory, at 500 eV and Γ. They were interpolated to 4×4×4 wavevectors, with the long-ranged forces of the Born charges. A mode's diffusivity sums its couplings to the others by the heat flux, and we gave that sum's delta function a Gaussian's standard deviation of 1.4 meV, which is four spacings of the lower half of the modes. The modes have Bose–Einstein statistics, and the structure is frozen at every temperature. Anharmonicity, the long free paths of sound waves, any electrons' heat and a film's interfaces are left out.", "known_error": "It usually reads low, and it failed its check on films. For about 55 bulk oxide glasses at room temperature, it gave a median 0.8 of the measured value, and 0.65 to 1.1 for eight in ten. About a quarter of those were measured as diffusivities, which we multiplied by our own heat capacities. For 19 oxide and nitride films the median was 0.8 too, but that range was 0.5 to 1.6, and it predicted the changes between one laboratory's films no better than assuming none. In–Zn and In–Ga–Zn oxides read 0.45 to 0.75, and no oxide of Hf or Zr could be checked. Other temperatures are nearly unchecked, and the cold values can be much lower still, as Si₃N₄'s was at 100 K.", "cautions": ["Some of these results are doubtful; see the notes after them."], "at_300_k_w_per_m_k": 0.778, "along_x_y_and_z_at_300_k_w_per_m_k": [0.752, 0.704, 0.879], "by_temperature_w_per_m_k": {"100 K": 0.428, "150 K": 0.568, "200 K": 0.662, "250 K": 0.729, "300 K": 0.778, "400 K": 0.847, "500 K": 0.89, "600 K": 0.919}, "notes_on_the_results": {"cautions": ["In this cell, some interpolated modes away from Γ are imaginary, and are left out."]}}, "dielectric_response": {"method": "Perturbation theory in r²SCAN+rVV10 by our DFT code, on a shifted 2×2×2 mesh, with the ions' part from the harmonic modes at Γ. One soft mode can dominate that part in a cell.", "known_error": "These weren't themselves checked against measurements. In 356 oxide cells both constants were a median 2% above those of a method in VASP, whose static constant erred by about 25% against measured oxides. That one was 1.6 to 1.8 times too high for five of nine films with much La or Zr, and only 0.4 to 0.6 of the four highest measured constants, those of Nb₂O₅, SrTa₂O₆, LaLuO₃ and a bismuth borate.", "electronic_dielectric_constant": 2.31, "static_dielectric_constant": 6.36, "mean_born_charges_e": {"B": 2.21, "Ca": 2.29, "O": -1.66, "Si": 3.17}}, "run_times": ["r²SCAN+rVV10 relaxation, perturbation theory with a field and Allen–Feldman sums in our DFT code (100 atoms): 592 s on 16 vCPUs (AMD EPYC)."]}